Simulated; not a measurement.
{"formula": "Cs2CrBr2Cl2", "space_group": "Cmce", "property": "orbital make-up of the electronic states", "method": {"name": "r²SCAN+U+rVV10 (U = 1 eV on Cr), with Löwdin's projections of the states", "program": "our DFT code", "known_error": "In our tests on eleven compounds of Cr to Ni, VASP's U, which acts on other orbitals than our DFT code's, gave the d states 1 to 9 points more of the valence edge, in one made the lowest empty state another band's, and moved the d states' centre up by up to 0.4 eV and the anion's p down by up to 0.6 in the five where those were compared, while another choice of orbitals often changes a share by 10 to 60% of itself."}, "notes": ["Our DFT code projects the states on free atoms' orbitals, made orthogonal by Löwdin's method, and our own script averages over energy, so counts and shares are approximate.", "A shell's centre is the mean energy of the middle 80% of its filled states, over all its element's atoms, and its marks are the means around their 10% and 90% points. Its count includes its share of the bonds, so a formally empty shell has one too.", "Energies are from the valence-band top, and states are counted down to −17 eV. A shell may have gaps between its marks, so its centre is a mean and needn't be a level. Weight in a distant band can pull a mark far out, and the centre too.", "The U lowers the filled states of the shell that it acts on and raises the empty ones, so these figures depend on its size.", "The shares of the highest filled and the lowest empty state are means over any states that are degenerate with them. Those within 0.3 eV can differ, since a flatter band nearby can outweigh that state.", "The rest of the states lies in shells that aren't named, such as most elements' outer s, or in no orbital, as between the atoms. Most metals' empty p shells aren't projected on, so their neighbours' counts and shares take in part of that weight.", "The empty d shell of Cs isn't projected on, so the other atoms' shares take in part of that weight.", "These states are calculated without spin–orbit coupling, which would split Br 4p and Cs 5p.", "The remaining notes are on the crystal's structure and ground state.", "In our tests on five chlorides and bromides, the gap in r²SCAN with a U was up to 1.5 eV too narrow.", "r²SCAN+U+rVV10 can choose the wrong magnetic order, or give one to a crystal that really has none."], "caution": "The crystal's structure or ground state is in some doubt; see the notes after the results.", "structure": {"cell": {"a": 17.071, "b": 7.387, "c": 7.387}, "sites": [["Cs", "8d", 0.3631, 0, 0], ["Cr", "4a", 0, 0, 0], ["Br", "8d", 0.1519, 0, 0], ["Cl", "8f", 0, 0.2294, 0.2294]], "relaxed_in": "r²SCAN+U+rVV10 (U = 1 eV on Cr)", "starting_structure": "a calculated one, made by putting other elements into a structure from the Materials Project or the Crystallography Open Database and relaxing it with the learned potential PET-OMat"}, "values": {"filled_shells": {"Cs 5p": {"electrons_per_atom": 6.0, "centre_eV": -7.95, "lower_mark_eV": -8.1, "upper_mark_eV": -7.6}, "Cr 3d": {"electrons_per_atom": 4.6, "centre_eV": -1.77, "lower_mark_eV": -4.1, "upper_mark_eV": -0.4}, "Br 4p": {"electrons_per_atom": 5.7, "centre_eV": -2.59, "lower_mark_eV": -3.8, "upper_mark_eV": -1.9}, "Cl 3p": {"electrons_per_atom": 5.6, "centre_eV": -3.38, "lower_mark_eV": -4.8, "upper_mark_eV": -2.0}}, "shares_within_0.3_eV_of_the_valence_band_top_percent": {"Cr 3d": 73, "Cl 3p": 14, "Br 4p": 6, "the rest": 8}, "shares_within_0.3_eV_of_the_conduction_band_bottom_percent": {"Cr 3d": 67, "Br 4p": 15, "Cl 3p": 11, "the rest": 8}, "shares_of_the_highest_filled_state_percent": {"Cr 3d": 70, "Cl 3p": 16, "Br 4p": 7, "the rest": 7}, "shares_of_the_lowest_empty_state_percent": {"Cr 3d": 68, "Br 4p": 14, "Cl 3p": 10, "the rest": 9}, "other_spins_edge_below_the_valence_band_top_eV": 1.83, "other_spins_edge_above_the_conduction_band_bottom_eV": 2.02, "top_and_bottom_have_opposite_spins": false}, "ground_state": {"method": "r²SCAN+U+rVV10", "program": "our DFT code", "energy_above_hull_meV_per_atom": 0, "magnetic_order": "ferromagnetic", "kind_of_order_is_decided_in_this_method": false}, "notes_on_the_results": {"notes": ["The highest energy at which Cs 5p holds most of the states is −7.82 eV, and the next band begins 2.15 eV above that.", "The remaining notes are on the crystal's structure and ground state.", "The magnetic order is undecided, since the lowest states are too close to rank with confidence.", "The gap depends on the order: in r²SCAN+U+rVV10 and on the same k-points, another state, with opposed spins and no net moment, has a gap that is 0.05 eV wider.", "The electrons with a U may settle in several states, and this is the lowest that a search found in this cell."]}, "run_times": {"this_property": ["Our DFT code, r²SCAN+U+rVV10 single point with density of states (14 atoms, 4×4×4 k-mesh, 8×8×8 k-mesh for the density of states, spin-polarised): 2.1 min on 16 vCPUs (Intel Xeon)."]}}